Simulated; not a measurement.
{"formula": "FrRu2O8", "space_group": "R-3m", "property": "optical response and colour of a metal", "method": {"name": "r²SCAN", "program": "dft", "known_error": "In our tests on 21 metals, its reflectance near 633 nm missed the measured one by 4 percentage points in the median, but by 19 to 28 in copper, TiN and AuAl₂, and in an earlier test by 38 in VN."}, "notes": ["The spectrum is that of independent particles, without local fields or spin–orbit coupling. The free electrons' damping isn't calculated, but taken as 0.1 eV. The transitions between bands are smeared by 0.1 eV, and their lifetimes, which would smooth peaks and dips, are left out.", "A reflectance is a flat surface's at normal incidence, and the colour is that of its mirror reflection in daylight. They and ε are means over polarisations. The film is free-standing and has that mean ε, and the sunlight is AM1.5G. The sphere is far smaller than the wavelength, and a value for a range is a mean over photon energy.", "These are the figures of the magnetic order that is given, and can change much with that order. The plasma energy and colour can be far off if the moments are false.", "The lowest plasmon is taken as the first energy at which ε₁ rises through zero with an ε₂ under 2, or under 5 if that zero is sharp. The strongest peak of energy loss can lie far higher.", "The remaining notes are on the crystal's structure and ground state.", "Nearly all the compounds of Fr from which the hull is built are copies of like elements' compounds, so a missing competing phase is likelier than usual.", "Without a U, r²SCAN can turn an insulating oxide or halide with moments into a metal.", "r²SCAN can give a metal moments that are too large, or that the real one lacks, and can choose the wrong order."], "values": {"unscreened_plasma_energy_of_free_electrons_eV": 0.75, "polarisation_of_plasmon_and_onset": "along c", "lowest_plasmon_eV": 0.53, "interband_onset_eV": null, "width_of_clear_window_above_plasmon_eV": 2.46, "reflectance_percent": {"450 nm": 20, "550 nm": 17, "633 nm": 15, "650 nm": 14}, "permittivity_at_633_nm": {"ε1": 5.0, "ε2": 0.01}, "interband_ε2": {"0.5 eV": 0.15, "0.75 eV": 0.0, "1 eV": 0.0, "1.25 eV": 0.0, "1.5 eV": 0.0, "2 eV": 0.0, "3 eV": 0.93, "5 eV": 0.13}, "colour_CIELAB": {"L*": 47, "a*": 1, "b*": -8, "C*": 8}, "sunlight_absorbed_by_an_opaque_piece_percent": 84, "daylight_through_a_10_nm_film_percent": 93, "width_of_hyperbolic_range_eV": 0.02, "absorption_of_a_small_sphere_in_water_um2_per_um3": {"400 to 700 nm": 0.56, "700 to 1350 nm": 0.07}, "mean_interband_ε2_from_800_to_2500_nm": 0.0}, "structure": {"cell": {"a": 5.885, "c": 21.353}, "sites": [["Fr", "3a", 0, 0, 0], ["Ru", "6c", 0, 0, 0.2295], ["O", "6c", 0, 0, 0.1495], ["O", "18h", 0.1564, 0.8436, 0.2574]], "relaxed_in": "r²SCAN", "starting_structure": "a guess, made by putting other elements into another crystal's structure, with its cell estimated from like compounds, by learned potentials and a fit to DFT's volumes"}, "ground_state": {"method": "r²SCAN", "program": "dft", "energy_above_hull_meV_per_atom": 25, "magnetic_order": "ferromagnetic"}, "notes_on_the_results": {"notes": ["The free electrons' plasma energy is 0.75 eV (0.7 across c and 0.8 along c). The plasmon is given for light polarised along c, where the crystal conducts best. With the transitions between bands, the lowest plasmon lies at 0.53 eV, where that polarisation's ε₁ rises through zero and ε₂, with the free electrons' part, is 0.44. By axis, the lowest plasmons are: 0.60 eV across c and 0.53 eV along c.", "Up to 8 eV, the mean ε₂ of the transitions between bands has local peaks of 0.27 at 2.4 eV, 9.3 at 3.4 eV, 5.4 at 6.2 eV and 6.2 at 7.2 eV. For light polarised along c, the ε₂ of the transitions between bands is already over 1 at 0.3 eV, the lowest energy that is looked at, so no onset is given. But it falls under 1 higher up. Counting only energies below 5 eV, it stays there longest from 0.41 eV, and that stretch ends at 2.99 eV. It stays under 1 from the plasmon up to 2.99 eV, which is a clear window of 2.46 eV.", "Between 0.5 and 5 eV, a small sphere of it in water absorbs with its most prominent peak at 3.74 eV, where its cross-section for each volume is 46 μm² per μm³ and ε is −0.69 + 4.3i for the polarisation that absorbs most. The sphere's plasmon needs ε₁ near −3.5 and a small ε₂.", "From 7.25 eV to 7.47 eV, ε₁ is negative for one polarisation and positive for another, and that is the widest of several such stretches. But to count as hyperbolic it has to be larger in size than ε₂ in both, and no such range is 0.05 eV wide. Within that stretch it comes nearest at 7.34 eV, where ε is 1.3 + 5.0i across c and −2.3 + 8.4i along c.", "The remaining notes are on the crystal's structure and ground state.", "The crystal's relaxation began in space group C2/m with 11 atoms in the primitive cell, and ended within 0.03 Å of the higher symmetry of space group R-3m.", "The ground state's Fermi level lies about 0.2 eV above a gap of about 2.6 eV, with 1 electron between them for every 11 atoms."]}, "run_times": {"this_property": ["r²SCAN single point with independent-particle optics (11 atoms, 576 k-points, 72 empty bands, k·p interpolation between the k-points, spin-polarised): 88 min on 16 vCPUs (Intel Xeon)."]}}